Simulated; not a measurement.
{"formula": "C13H14N2O", "space_group": "P-1", "property": "spin–orbit splittings at the band edges", "method": {"name": "r²SCAN with spin–orbit coupling", "program": "dft", "known_error": "In our tests on 11 semiconductors with no atom heavier than tellurium, r²SCAN's split-off energies were typically 5% under the measured ones (in Carrier and Wei, arXiv:cond-mat/0403409), while its gaps are usually too narrow, and its spin splittings have had only one test against measurement (Sakano et al., arXiv:1205.3005)."}, "notes": ["The bands, and so the gap, were made self-consistent with spin–orbit coupling, with no atom moved.", "The crystal has an inversion, which with time reversal keeps every level twofold, so no band's spins are split.", "Coordinates of k are in the reciprocal axes of the conventional cell."], "caution": "The crystal's structure or ground state is in some doubt; see the notes after the results.", "values": {"r²SCAN_gap_without_the_coupling_eV": 1.96, "r²SCAN_gap_with_the_coupling_eV": 1.96, "valence_top_at": "zone-boundary point k = (−0.5, 0.5, 0.5)", "conduction_bottom_at": "Γ", "valence_spin_splitting_meV": 0, "valence_spin_splitting_coefficient_α_eV_Å": 0, "conduction_spin_splitting_meV": 0, "conduction_spin_splitting_coefficient_α_eV_Å": 0}, "structure": {"cell": {"a": 6.982, "b": 7.016, "c": 12.283, "alpha": 94.24, "beta": 103.53, "gamma": 115.16}, "sites": [["C", "2i", 0.0024, 0.0438, 0.1813], ["C", "2i", 0.0032, 0.2749, 0.9119], ["C", "2i", 0.0608, 0.4006, 0.2844], ["C", "2i", 0.1033, 0.4715, 0.6261], ["C", "2i", 0.1075, 0.9461, 0.1286], ["C", "2i", 0.1182, 0.2718, 0.2258], ["C", "2i", 0.1795, 0.921, 0.4422], ["C", "2i", 0.2101, 0.0854, 0.8094], ["C", "2i", 0.213, 0.4007, 0.9027], ["C", "2i", 0.2114, 0.6341, 0.3255], ["C", "2i", 0.2687, 0.4485, 0.5778], ["C", "2i", 0.3166, 0.3046, 0.8514], ["C", "2i", 0.3334, 0.0723, 0.1162], ["H", "2i", 0.0805, 0.6513, 0.0502], ["H", "2i", 0.0582, 0.98, 0.4148], ["H", "2i", 0.1938, 0.3622, 0.4891], ["H", "2i", 0.2224, 0.9308, 0.5346], ["H", "2i", 0.2794, 0.3576, 0.2127], ["H", "2i", 0.2894, 0.0115, 0.7681], ["H", "2i", 0.2943, 0.573, 0.9341], ["H", "2i", 0.3286, 1.0187, 0.4194], ["H", "2i", 0.3405, 0.357, 0.6257], ["H", "2i", 0.3377, 0.1969, 0.067], ["H", "2i", 0.3808, 0.967, 0.0715], ["H", "2i", 0.4012, 0.6071, 0.5825], ["H", "2i", 0.4603, 0.1502, 0.1987], ["H", "2i", 0.4801, 0.3991, 0.8433], ["O", "2i", 0.3945, 0.7474, 0.3164], ["N", "2i", 0.0955, 0.7032, 0.3823], ["N", "2i", 0.1292, 0.6512, 0.6816]], "relaxed_in": "r²SCAN+rVV10", "starting_structure": "a measured one from the Crystallography Open Database"}, "ground_state": {"method": "r²SCAN+rVV10", "program": "dft", "energy_above_hull_meV_per_atom": 156, "magnetic_order": "none"}, "notes_on_the_results": {"notes": ["Without the coupling, neither edge is a threefold level that lies clear of the other bands, so no split-off energy is given.", "The remaining notes are on the crystal's structure and ground state.", "Its volume ends 9% smaller than in the measured structure from which it began. The calculation leaves out thermal and zero-point expansion.", "In our tests on crystals of molecules, so narrow a gap in r²SCAN+rVV10 was typically 25 to 40% narrower than HSE06's, which may itself be too narrow."]}, "run_times": {"this_property": ["r²SCAN single point, 2 runs (60 atoms): 8 s (24 k-points) and 21 s (90 k-points) on 16 vCPUs (AMD EPYC).", "r²SCAN single point with band energies, 2 runs (60 atoms, 24 k-points): 9 s (bands at 14 k-points) and 22 s (bands at 89 k-points) on 16 vCPUs (AMD EPYC).", "r²SCAN+SOC single point with band energies (60 atoms, 24 k-points, with a search for the band edges over many further k-points): 26 s on 16 vCPUs (AMD EPYC).", "Together these used 23 vCPU-minutes."]}}